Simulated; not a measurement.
{"formula": "GdGaGe2O7", "space_group": "P2_1/c", "property": "relaxed structure and formation energy", "method": {"name": "r²SCAN", "program": "dft", "known_error": "On oxides and halides in our tests, it missed measured formation enthalpies by 0.07 eV per atom and volumes by 1% on average. Its competing phases and elements may have used any of our builds. Put on one zero, their energies agreed within 0.13 meV per atom in nine of ten, but about one magnetic run in fifty ended in another state."}, "notes": ["A learned potential took the relaxation's first steps, and DFT finished it. No distortion of lower symmetry was looked for, except any that an order of spins or orbitals brings, so the crystal may be unstable against one.", "The hull is built from a list of measured and predicted phases of these elements, in the same method. Most of those were relaxed by a learned potential and then loosely by DFT, which in a few left the potential's cell as it was.", "A label such as Ge1 counts that element's sites, in the structure's order.", "Our list of phases has no other structure of this formula, so none was compared.", "The gap in r²SCAN is typically 20 to 30% too narrow, by our tests.", "r²SCAN can choose the wrong magnetic order, or give one to a crystal that really has none."], "caution": "Some of these results are doubtful; see the notes after them.", "structure": {"cell": {"a": 7.182, "b": 6.57, "c": 12.785, "beta": 117.65}, "sites": [["Gd", "4e", 0.2397, 0.1454, 0.4739], ["Ga", "4e", 0.2112, 0.1004, 0.7309], ["Ge", "4e", 0.2162, 0.6576, 0.4579], ["Ge", "4e", 0.2997, 0.5888, 0.7223], ["O", "4e", 0.011, 0.6616, 0.9231], ["O", "4e", 0.1509, 0.6881, 0.1868], ["O", "4e", 0.2103, 0.0526, 0.8736], ["O", "4e", 0.2172, 0.1109, 0.2805], ["O", "4e", 0.2557, 0.5008, 0.5793], ["O", "4e", 0.4115, 0.6726, 0.9801], ["O", "4e", 0.4286, 0.1225, 0.6903]], "relaxed_in": "r²SCAN", "before_relaxation": {"source": "a calculated one from the Materials Project", "space_group": "P2_1/c", "cell": {"a": 7.183, "b": 6.58, "c": 12.798, "beta": 117.69}, "sites": [["Gd", "4e", 0.2394, 0.1458, 0.474], ["Ga", "4e", 0.211, 0.0997, 0.7309], ["Ge", "4e", 0.2165, 0.658, 0.4583], ["Ge", "4e", 0.2993, 0.5883, 0.7227], ["O", "4e", 0.0108, 0.6614, 0.9238], ["O", "4e", 0.1502, 0.6884, 0.1868], ["O", "4e", 0.2107, 0.0524, 0.8741], ["O", "4e", 0.2164, 0.1117, 0.2806], ["O", "4e", 0.256, 0.5007, 0.5797], ["O", "4e", 0.4115, 0.672, 0.9796], ["O", "4e", 0.4285, 0.1219, 0.6898]]}}, "values": {"formation_energy_eV_per_atom": -2.359, "energy_above_hull_meV_per_atom": 2, "cohesive_energy_eV_per_atom": 5.5, "band_gap_eV": 3.78, "gap_is_direct": false, "least_direct_gap_eV": 3.92, "density_g_per_cm3": 6.02, "volume_Å3_per_atom": 12.14, "magnetic_order": "ferromagnetic", "kind_of_order_is_decided_in_this_method": false, "net_moment_μB_per_formula_unit": 7.0, "dimensions_of_bonding": 3, "is_polar": false, "nearest_neighbours_Å": {"Ge–O": 1.71, "Ga–O": 1.85, "Gd–O": 2.3}, "neighbours": {"Gd": "9 O at 2.30 to 2.68 Å", "Ga": "5 O at 1.85 to 1.99 Å", "Ge1 and Ge2": "4 O at 1.71 to 1.80 Å [GeO₄ tetrahedron, angles 92 to 127°]", "O1": "1 Ge at 1.78 Å, 1 Ga at 1.92 Å (Ge–O–Ga 127°) and 2 Gd at 2.49 and 2.68 Å", "O2, O4 and O7": "1 Ge at 1.74 to 1.75 Å, 1 Ga at 1.87 to 1.99 Å (Ge–O–Ga 123 to 135°) and 1 Gd at 2.41 to 2.61 Å", "O3": "1 Ge at 1.74 Å, 1 Ga at 1.85 Å (Ge–O–Ga 137°) and 1 Gd at 2.32 Å", "O5": "2 Ge at 1.77 and 1.80 Å (126° apart) and 1 Gd at 2.67 Å", "O6": "1 Ge at 1.71 Å and 2 Gd at 2.30 and 2.41 Å"}, "shortest_distances_of_other_pairs_Å": {"Ge–Ge": 3.18, "Gd–Ge": 3.21, "Ga–Ge": 3.28, "Gd–Ga": 3.4, "Gd–Gd": 3.97}, "lowest_mixture_of_other_formulas": [{"formula": "Gd2Ge2O7", "space_group": "P4_12_12", "share_of_atoms": 0.5, "formation_energy_eV_per_atom": -2.782, "structure_is_from": "OQMD"}, {"formula": "GeO2", "space_group": "P4_2/mnm", "share_of_atoms": 0.273, "formation_energy_eV_per_atom": -1.818, "structure_is_from": "the Materials Project"}, {"formula": "Ga2O3", "space_group": "C2/m", "share_of_atoms": 0.227, "formation_energy_eV_per_atom": -2.087, "structure_is_from": "the Materials Project"}], "energy_above_that_mixture_meV_per_atom": 2}, "notes_on_the_results": {"notes": ["The lowest orders that were compared lie within 1 meV per magnetic atom of each other, so in this method the crystal would order only below about 10 K, if at all, unless other pairs of spins couple more strongly.", "Through its 9 O, Gd shares edges with 2 Gd, 3 Ga and 2 Ge, and corners with 6 Ge. Through its 5 O, Ga shares edges with 3 Gd, and corners with 5 Ge. Through its 4 O, Ge1 shares edges with 2 Gd, and corners with 2 Gd, 2 Ga and 1 Ge (Ge–O–Ge 126°). Through its 4 O, Ge2 shares corners with 4 Gd, 3 Ga and 1 Ge (Ge–O–Ge 126°).", "The formation energy is relative to ferromagnetic hcp Gd, α-Ga, diamond Ge and O₂ molecules.", "The Gd₂Ge₂O₇ in the mixture lies 8 meV per atom below a measured form, which is in space group P1 (COD 1528084).", "The relaxed crystal is itself among the listed phases, one from the Materials Project, and the Materials Project or the COD lists a sample in its space group.", "The magnetic order is undecided, since the lowest states are too close to rank with confidence.", "The band gap is indirect, from a point near k = (0.48, 0, −0.35) to Γ. Both edges of the gap belong to the majority spin. The least direct gap within one spin lies at Γ. Here k is in the reciprocal axes of the conventional cell."]}, "run_times": {"relaxation_and_ground_state": ["The learned potential PET-OMat, first guess at the structure, which DFT may not use (44 atoms): 15 s on 4 vCPUs (AMD EPYC).", "r²SCAN single point, 3 runs (44 atoms, spin-polarised): from 36 s (18 k-points) to 2.7 min (90 k-points) on 16 vCPUs, summing to 5.1 min.", "r²SCAN single point (44 atoms, 90 k-points, spin-polarised): 4.7 min on 4 vCPUs (Intel Xeon Platinum 8259CL).", "r²SCAN relaxation (44 atoms, 18 k-points, spin-polarised, 5 steps): 31 s on 16 vCPUs (AMD EPYC).", "r²SCAN single point, 17 runs (spin-polarised, light settings): from 11 s (44 atoms, 24 k-points) to 34 s (88 atoms, 12 k-points) on 16 vCPUs (AMD EPYC), summing to 6.2 min.", "r²SCAN single point with band energies, 2 runs (44 atoms, 90 k-points, spin-polarised): 47 s (bands at 10 k-points) and 4.5 min (bands at 73 k-points) on 16 vCPUs (AMD EPYC).", "r²SCAN single point with band energies (44 atoms, 90 k-points, bands at 10 k-points, spin-polarised): 2.1 min on 4 vCPUs (AMD EPYC 9R45).", "Together these used 5.0 vCPU-hours."]}}